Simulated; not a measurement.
{"formula": "SrZnF4", "space_group": "I4_1/a", "property": "lattice thermal conductivity", "of": {"temperature_K": 600}, "method": {"name": "the phonons' Boltzmann equation with three-phonon, four-phonon and isotope scattering, and wave-like tunnelling between branches, on forces from r²SCAN", "program": "The DFT code, phono3py 4.13 and FourPhonon 1.3, with our own scripts for the force constants", "known_error": "In our tests near 300 K, some in PBEsol, crystals that were too anharmonic for this method or had imaginary modes came out at 0.3 to 4 times the measured value."}, "notes": ["Wavevectors q are in the reciprocal axes of the conventional cell.", "The remaining notes are on the crystal's structure and ground state.", "The gap of a halide in r²SCAN is typically 25 to 35% too narrow, by our tests."], "caution": "Some of these results are doubtful; see the notes after them.", "structure": {"origin_choice": 2, "cell": {"a": 5.445, "c": 11.635}, "sites": [["Sr", "4a", 0, 0.25, 0.125], ["Zn", "4b", 0, 0.25, 0.625], ["F", "16f", 0.1638, -0.0036, 0.7103]], "relaxed_in": "r²SCAN", "starting_structure": "a measured one from the Crystallography Open Database"}, "values": {"conductivity_W_per_m_K": null}, "ground_state": {"method": "r²SCAN", "program": "dft", "energy_above_hull_meV_per_atom": 17, "magnetic_order": "none"}, "notes_on_the_results": {"notes": ["The conductivity isn't settled, since in displacements as large as thermal motion's at 600 K the cubic forces are 36.7% of the harmonic ones, and we trust force constants of the lattice at rest only up to 30%. The fitted force constants give no imaginary phonon.", "Its phonons' widths are on average 13.3% of their frequencies, where we trust this perturbation theory only up to 8%. Without four-phonon scattering, whose calculated rates are unsure once they are so high, the mean width would be 8.6%. The solution itself came to 1.15 W/(m K), as a mean over directions. That and the figures below may be far off, and count as no values. In our tests, crystals that were too anharmonic mostly came out at 0.4 to 0.9 times their measured conductivities, but CuI at 4 times. The force constants were fitted to the forces in 118 randomly displaced supercells, with Born charges found by perturbation theory with r²SCAN.", "By direction, the solution came to 1.18 W/(m K) in the plane of a and b, and 1.10 along c.", "The heat capacity is 2.79 MJ/(m³ K). In displacements as large as classical thermal motion's, the cubic forces are 37% of the harmonic ones. The strongest bonds set that figure, which says little of a loosely held atom. Over all the modes, most of which carry little heat, the phonons' widths are on average 13.3% of their frequencies, and would be 8.6% without four-phonon scattering. Four-phonon collisions make 33% of the scattering of those that carry the heat.", "Half of the heat is carried by phonons below 48 cm⁻¹, and nine tenths below 188, in a spectrum that reaches 504 and whose widest gap runs from 341 to 398. Half is carried by free paths of over 2.1 nm, in modes that hold 1.5% of the heat capacity. Half is carried by phonons that are faster than 2.2 km/s, and half by those that live longer than 0.96 ps. These medians follow whichever modes still carry the heat, so more scattering can raise them.", "By frequency, in steps of 50 cm⁻¹ from zero, the shares of the heat are 51, 21, 13, 7, 3 and 2%, with 4% above 300. By branch, counted from the lowest at each wavevector, the first 6 carry 21, 23, 18, 3, 3 and 3%, and the other 30 together 30%.", "These are the 8 modes with the largest shares of the heat on this mesh of 810 wavevectors, each with its number of equivalent wavevectors, its frequency, speed and lifetime, and their joint share: branch 3 at q = (1/9, 0, 0), ×4, 32 cm⁻¹, 4.8 km/s, 4.2 ps, 4.0%; branch 2 at q = (1/9, 0, 1/5), ×8, 22 cm⁻¹, 2.5 km/s, 9.8 ps, 4.0%; branch 3 at q = (1/9, 0, 1/5), ×8, 41 cm⁻¹, 4.5 km/s, 2.6 ps, 3.5%; branch 3 at q = (0, 0, 1/5), ×2, 26 cm⁻¹, 4.5 km/s, 11 ps, 3.4%; branch 2 at q = (1/9, 0, 0), ×4, 15 cm⁻¹, 2.3 km/s, 12 ps, 2.5%; branch 1 at q = (1/9, 0, 0), ×4, 13 cm⁻¹, 3.3 km/s, 5.2 ps, 2.3%; branch 2 at q = (1/9, 1/9, 1/5), ×8, 28 cm⁻¹, 2.4 km/s, 6.0 ps, 2.1%; branch 1 at q = (1/9, 1/9, 0), ×4, 19 cm⁻¹, 3.2 km/s, 4.2 ps, 1.5%. The modes nearest Γ also stand for the longer waves that the mesh misses, so their shares, and those of the lowest frequencies, depend on the mesh. The four-phonon rates are sampled at random, so the lifetime and share of a mode that is scattered mostly that way can be far off.", "It would be 27% higher without four-phonon scattering, the same with one isotope of each element, and the same by relaxation times, which treat every collision as resisting the flow. Tunnelling between modes gives 51% of it, or 0.59 W/(m K), which is left out of the shares of the heat above. Our own correction for the longest sound waves, which phono3py's mesh samples poorly, gives 6% of the conductivity. In grains of 100 nm, whose walls scatter every phonon, it is 1.11 W/(m K), or 97% as much. Of the heat in those grains, tunnelling aside, half is carried below 54 cm⁻¹ and nine tenths below 195, and the lowest three branches carry 59%. With the bulk crystal's tunnelling, the conductivity within such a grain is 1.14 W/(m K) along a, 1.14 along b and 1.04 along c. Tunnelling isn't calculated again for the mean values without four-phonon scattering, with one isotope of each element and in grains, but is held at 0.59 W/(m K).", "By the fitted force constants, the lowest optical mode at Γ is 65 cm⁻¹, moving the atoms mostly along c, with 60% of its kinetic energy on Zn, 29% on F and 11% on Sr; and the lowest mode of the waves that double the cell, at q = (1/2, 0, 1/2), is 34 cm⁻¹, with 39% of its kinetic energy on F, 36% on Zn and 26% on Sr. Under 40 cm⁻¹ the fit can be off by tens of cm⁻¹, and can hide a weak instability.", "At 600 K its phonons are strongly damped. Heat then also shifts their frequencies, which is left out, and can change the value by a third or more.", "A separate calculation of its harmonic spectrum, by frozen waves, found no imaginary mode at its own wavevectors."]}, "run_times": {"this_property": ["Drawing of randomly displaced supercells: 1 s on 4 vCPUs (Intel Xeon).", "r²SCAN single point, 102 runs: from 9 s (36 atoms, 4 k-points) to 40 s (48 atoms, 2×2×2 k-mesh) on 4 vCPUs (AMD EPYC), summing to 39 min.", "r²SCAN single point, 20 runs: from 7 s (60 atoms, 6 k-points) to 14 s (60 atoms, 2×2×2 k-mesh) on 16 vCPUs (AMD EPYC), summing to 3.5 min.", "r²SCAN DFPT permittivity and Born charges with their ground state (12 atoms, 75 k-points, further k-points of its own for the field's response): 8 s on 16 vCPUs (AMD EPYC).", "phono3py and FourPhonon, phonon Boltzmann transport with three-phonon scattering and randomly sampled four-phonon processes, after a fit of force constants to given forces (12 atoms, 810 three-phonon q-points): 3.1 min on 16 vCPUs (Intel Xeon).", "Together these used 4.4 vCPU-hours."]}}